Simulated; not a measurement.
{"formula": "Mg5In6Bi", "space_group": "Immm", "property": "orbital make-up of the electronic states", "method": {"name": "r²SCAN, with Löwdin's projections of the states", "program": "our DFT code", "known_error": "In our tests on 61 crystals, our DFT code and VASP agreed within 0.05 eV on a centre and 1 point on a share nine times in ten, but another choice of orbitals often changes a share by 10 to 60% of itself, and typically moves a centre by 0.1 eV, or by 0.3 for an early metal's d and 0.7 for a metal's p."}, "notes": ["Our DFT code projects the states on free atoms' orbitals, made orthogonal by Löwdin's method, and our own script averages over energy, so counts and shares are approximate.", "A shell's centre is the mean energy of the middle 80% of its filled states, over all its element's atoms, and its marks are the means around their 10% and 90% points. Its count includes its share of the bonds, so a formally empty shell has one too.", "Energies are from the Fermi level, and states are counted down to −17 eV. A shell may have gaps between its marks, so its centre is a mean and needn't be a level. Weight in a distant band can pull a mark far out, and the centre too.", "Densities of states are of both spins, and are converged to about 5%, except beside narrow peaks and in dips. Those at the Fermi level are averaged over about 0.1 eV, so beside a steep edge they take in its tail.", "The rest of the states lies in shells that aren't named, such as most elements' outer s, or in no orbital, as between the atoms. Most metals' empty p shells aren't projected on, so their neighbours' counts and shares take in part of that weight.", "These states are calculated without spin–orbit coupling, which would split Bi 6p and In 5p."], "values": {"filled_shells": {"In 5s": {"electrons_per_atom": 1.4, "centre_eV": -5.22, "lower_mark_eV": -8.2, "upper_mark_eV": -1.3}, "In 5p": {"electrons_per_atom": 2.5, "centre_eV": -3.09, "lower_mark_eV": -7.2, "upper_mark_eV": -0.6}, "Bi 6s": {"electrons_per_atom": 1.9, "centre_eV": -10.85, "lower_mark_eV": -12.0, "upper_mark_eV": -3.7}, "Bi 6p": {"electrons_per_atom": 3.4, "centre_eV": -3.27, "lower_mark_eV": -6.7, "upper_mark_eV": -0.7}}, "states_at_the_fermi_level_per_eV_per_atom": 0.41, "mean_states_per_eV_per_atom_in_ranges_from_the_fermi_level": {"−1.5 to 0 eV": 0.39, "−0.3 to 0 eV": 0.4, "0 to 0.3 eV": 0.4, "0 to 1.5 eV": 0.41}, "shares_at_the_fermi_level_percent": {"In 5p": 51, "In 5s": 14, "Bi 6p": 12, "Bi 6s": 1, "the rest": 21}, "states_at_the_fermi_level_per_eV_per_atom_of_its_element": {"In 5s": 0.12, "In 5p": 0.42, "Bi 6s": 0.043, "Bi 6p": 0.62}}, "structure": {"cell": {"a": 4.638, "b": 9.054, "c": 13.69}, "sites": [["Mg", "2a", 0, 0, 0], ["Mg", "4i", 0, 0, 0.342], ["Mg", "4j", 0.5, 0, 0.1747], ["In", "4h", 0, 0.2743, 0.5], ["In", "8l", 0, 0.2363, 0.1717], ["Bi", "2d", 0.5, 0, 0.5]], "relaxed_in": "r²SCAN", "starting_structure": "a calculated one from the Alexandria database"}, "ground_state": {"method": "r²SCAN", "program": "our DFT code", "energy_above_hull_meV_per_atom": 75, "magnetic_order": "none"}, "notes_on_the_results": {"notes": ["Within 1.5 eV of the Fermi level the density of states, per eV and atom and averaged over about 0.1 eV, is highest (0.45) at +0.75 eV. Within 1.5 eV of the Fermi level it is lowest (0.37) at +1.05 eV."]}, "run_times": {"this_property": ["Our DFT code, r²SCAN single point with density of states (12 atoms, 9×9×9 k-mesh, 16×16×16 k-mesh for the density of states): 1.9 min on 16 vCPUs (Intel Xeon)."]}}